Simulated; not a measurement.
{"film": "amorphous In–Zn oxide (In:Zn = 1:1)", "defect": "one F in place of an O", "series": "F atoms in place of O in amorphous In–Zn oxide (In:Zn = 1:1), from site to site", "method": "Plane-wave PAW DFT in our DFT code, at the one k-point (¼, ¼, ¼) and at the film's own fixed lattice. r²SCAN found the structures, with the middle of a smooth cutoff at 330 eV in the searches and then at 540 eV. HSE06, DD-PBE0 and HISS are single points at those structures, at 510 eV. DD-PBE0 has 1/ε∞ = 0.248 of exact exchange, by the film's calculated ε∞, and HISS is a double range-separated hybrid. An even number of electrons was relaxed without spin, and then tested for a lower magnetic state in r²SCAN, but not in the hybrids. \"HSE06, relaxed\" is no single point, but has each structure converged again in HSE06. At each charge DFT relaxed starting structures about the site. Where a first round of those gave a form of the wanted sort, with an even number of electrons, a learned potential proposed more. The lowest form of that sort was taken, which needn't be the lowest in the cell. Where hops were searched, it then settled, step by step, into any lower minimum that it reaches with its charge kept, either over less than 0.2 eV or, if that minimum is no hop away, by a way no higher than its lowest hop. The film wasn't annealed about it. At +1 it's the ion F⁻ at the chosen O's site, or within 2.5 Å of it. At −1, r²SCAN searched for a form that traps two further electrons on metals, of which one lies within 4.2 Å of that site or of the ion. Where there is none, or the level (+1/−1) lies over the conduction edge, it's a shallow donor as far as this search shows, and any such trap is at most metastable. Its starts had the ion at or beside its site, so that form and level are for an ion that has had no time to diffuse away. Parting into a neutral vacancy and a distant ion is often lower, and is estimated apart, where both were calculated. That adds the vacancy's formation energy to that of the added ion that is its cell's lowest in r²SCAN, with no interaction or barrier. Charge 0 wasn't searched, since all three traps of one electron that we tested gave it to the band in a larger cell. A formation energy has the Fermi level at the same method's conduction edge, counts F from ½F₂ and O from ½O₂ at rest, and has Kumagai and Oba's correction for a charge's images. A level (q/q′) is the Fermi level at which those charges' lowest forms tie. Unless they say otherwise, levels are counted from the same method's conduction edge in the perfect cell, with its atoms at rest, so a positive one is in the band. The valence edge is that cell's highest filled level, and a level under it means that the holes would rather be in the band. Two charges' forms may lie at different places, and what is calculated from both then includes the energy of that move. The edges are from a 2×2×2 mesh through Γ. Electrons that spread over more than a quarter of the atoms are the band's, and give no value. Atoms' charges and spins, lengths and harmonic wavenumbers are r²SCAN's, the last with all but the defect's own atoms held. A free energy adds the ideal gases, those atoms' modes and an O₂'s spin states, less the chosen O's three modes for each O of the film that those atoms include or replace, and no other change in the film's vibrations or edges. To see whether the glass itself had relaxed, each of r²SCAN's forms was undone and relaxed, which can miss a gain. A form one hop away wasn't, and may include one. It's the end of a hop that was recorded, and others may end lower. In, Ga and Zn count as bonded to O, F or N within 2.65, 2.35 and 2.5 Å, and to Cl within 0.35 more. Two anions are bonded within 2.1 Å, or 2.3 with Cl. A metal's count of O leaves out an added O₂. Its bond to O is broken or made if it passes that length by 0.15 Å on both sides. Coordinates are in Å from the middle of the defect's anions, or from the O that has most of a lone hole, as are a form's distances to the chosen site and to other forms. The film's change leaves out any atom that is added or taken out, with its bonds.", "film's_making": "The film is modelled by 7 cubic, periodic and stoichiometric cells of 162 atoms, with no surface and no hydrogen of their own. A learned potential cooled each from a melt, at 10 K/ps from 1,900 to 700 K, at no pressure. 5 more of this film's cells were dropped for beginning to crystallise. r²SCAN relaxed the cells to zero pressure, though a cube keeps a shear stress of about 1 GPa, and aged them: it put a vacancy (neutral, and +2) or a proton at each O, or a hydride beside each metal atom, relaxed, undid that and relaxed again, and kept any form that was over 0.04 eV lower with no O–O or metal–metal bond. A wider search can still find lower ones. A sputtered or ALD film isn't made so, and its structure may differ.", "known_errors": "At 30 sites of ten such defects in three compositions, r²SCAN's search was repeated with up to twice the starts and other random shakes. Of their 55 forms, 51 kept their energy within 0.05 eV. The other four differed by 0.3 to 0.5 eV (20 to 35% of r²SCAN's mean gap), two each way, so a search can miss a lower form. The two that fell were among the five traps beside F or Cl, so the level (+1/−1) may well be too high, there by 0.15 eV. In cells four times as large, relaxed again in r²SCAN at the lower cutoff and with no new search, 55 formation energies moved by 0.13 eV, and 39 levels by 0.12 (root mean squares; both about 9% of that gap). Those of charged added O, of two holes and of two trapped electrons moved by up to 0.5. At the same structures, 16 r²SCAN levels differed in VASP by 0.04 eV, and 47 formation energies by 0.08 (root mean squares; 3 and 6% of that gap). From each method's conduction edge, 27 two-electron levels of added O, and of N, F or Cl in an O's place, lay on average 0.60 eV higher in r²SCAN than in the RPA with G₀W₀'s edge, and 0.42 higher in HSE06 (20 and 14% of G₀W₀'s gap). DD-PBE0's and HISS's differed from the RPA's by 2 and 4% of it (root mean squares).", "lab_check": "No energy or level of this defect in an amorphous film was compared with a measurement, so those and their trends with composition are unchecked. In crystals, the enthalpies of making ZnF₂ and GaF₃ from their metals' oxides and F₂, with O₂ given off, were compared with measured ones, at 298 K and with r²SCAN's harmonic modes. HSE06's were 2.5% off (0.05 eV for each F; a root mean square), within our bar of 0.2 eV, r²SCAN's and DD-PBE0's 3%, and HISS's 6%. In crystalline In₂O₃ and ZnO, r²SCAN's search found no form that traps further electrons. That agrees with measured films of In₂O₃ and (Mg,Zn)O, in which F is a shallow donor, though most of their F gives no carrier. HSE06's gap of amorphous InGaZnO₄ is 21% under measured ones, and DD-PBE0's and HISS's are 8 to 9% over.", "cell": {"atoms": "In36 Zn36 O90", "side_Å": 12.76, "film's_density_g/cm³": 6.32}, "site": "cell 4, site 126 (In4), an O that was chosen at random, apart from its cell's others", "that_O_in_the_perfect_film": {"its_metals_(and_how_many_O_each_has)": "In at 2.08 Å (6 O), In at 2.09 Å (6 O), In at 2.26 Å (6 O), In at 2.33 Å (6 O)", "Bader_charge_e": -1.3, "electron's_potential_energy_over_the_mean_at_O_eV": 0.43, "atoms_within_3.5_Å_of_it_xyz": "O 0.00 0.00 0.00; In -1.49 -0.26 -1.43; In 1.91 0.86 -0.16; In -0.94 1.55 1.35; In 0.61 -0.91 2.05; O 1.15 1.18 1.95; O -1.53 -0.25 2.28; O -2.57 1.40 -0.05; O 2.56 -0.93 1.17; O -0.19 -1.92 -2.31; O -0.72 1.17 -2.77; O -2.27 -2.10 -0.40; O 2.33 -0.14 -2.08; O 1.70 2.83 -0.96; O 1.21 -3.25 -0.10"}, "cell's_gap_eV": {"r²SCAN": 0.91, "HSE06": 1.94, "DD-PBE0": 2.61, "HISS": 2.85, "HSE06, relaxed": 2.01}, "calculated_static_permittivity_in_the_correction": 14.6, "charges": [{"charge": "+1", "starting_structures": "25", "it_is": "a fluoride ion", "its_anions": [{"atom": "F", "its_metals_(and_how_many_O_each_has)": "In at 2.15 Å (5 O), In at 2.19 Å (5 O), In at 2.50 Å (5 O), In at 2.54 Å (5 O)", "Bader_charge_e": -0.81}], "from_the_chosen_site_Å": 0.14, "film's_change": {"furthest_move": "O by 0.18 Å"}, "atoms_within_3.5_Å_xyz": "F 0.00 0.00 0.00; In -1.61 -0.20 -1.41; In 1.97 0.95 0.03; In -1.05 1.68 1.53; In 0.62 -0.84 2.31; O 1.03 1.24 1.99; O -1.50 -0.18 2.36; O -0.23 -1.81 -2.19; O 2.47 -0.84 1.27; O -2.54 1.42 0.03; O 2.27 -0.02 -1.90; O -0.75 1.26 -2.60; O -2.27 -1.97 -0.29; O 1.19 -3.17 0.00; In 1.95 -2.20 -1.71; O 1.69 2.88 -0.83", "its_own_atoms'_wavenumbers_cm⁻¹": [431, 263, 175], "formation_energy_eV": {"r²SCAN": -1.84, "HSE06": -1.63, "DD-PBE0": -1.34, "HISS": -1.27, "HSE06, relaxed": -1.61}, "of_which_the_images'_correction_in_r²SCAN_eV": 0.11, "to_add_for_a_free_energy_eV": {"against": "1 bar of F₂ and 0.2 bar of O₂", "100 °C": -0.06, "250 °C": -0.09, "400 °C": -0.12}}, {"charge": "−1", "starting_structures": "33, of which 33 shared their charge with a band, or had no bond to hold it", "no_form": "r²SCAN found none here, and the hybrids weren't tried."}], "levels_from_the_conduction_edge_eV": "None was found: in r²SCAN no form kept further electrons at the defect, so there it's probably a shallow donor.", "formation_energy_of_this_site's_bare_vacancy,_before_any_settling_elsewhere,_by_charge_eV": {"+2": {"r²SCAN": 2.25, "HSE06": 2.41, "DD-PBE0": 3.01, "HISS": 3.57}}, "energy_of_filling_it_from_½F₂,_with_electrons_at_the_conduction_edge_eV": {"from charge +2 to +1": {"r²SCAN": -4.09, "HSE06": -4.03, "DD-PBE0": -4.35, "HISS": -4.84}}, "note_on_the_runs": "A run of rough relaxations has up to four, with the time of all and the steps of the longest.", "run_times": ["rough r²SCAN relaxations of a search, in our DFT code, 18 runs (162 atoms): 151 to 738 s each on 4 vCPUs (AMD EPYC, Intel Xeon).", "relaxations with a learned potential, and not DFT (162 atoms): 4 s on one shared H100.", "r²SCAN relaxation and single point, in our DFT code (162 atoms): 262 s on 8 vCPUs (AMD EPYC 9755).", "single points in HSE06, DD-PBE0, HISS, with the search for lower states, in our DFT code (162 atoms): 37 s on one H100.", "HSE06 relaxation and single point, in our DFT code (162 atoms): 21 s on one H100.", "r²SCAN force constants by finite differences, in our DFT code, 2 runs (162 atoms): 260 to 393 s each on 8 vCPUs (AMD EPYC, AMD EPYC 9755).", "the molecule F₂ in each method, with its modes, in our DFT code (2 atoms): 193 s on 8 vCPUs (Intel Xeon).", "the molecule O₂ in each method, in our DFT code (2 atoms): 44 s on one H200.", "rough r²SCAN relaxations of a search, in our DFT code (162 atoms): 11 s on one H200.", "r²SCAN relaxation and single point, in our DFT code (162 atoms): 17 s on one H200.", "single points in HSE06, DD-PBE0, HISS, with the search for lower states, in our DFT code (162 atoms): 47 s on one H200.", "HSE06 relaxation and single point, in our DFT code (162 atoms): 29 s on one H200.", "single points in r²SCAN, HSE06, DD-PBE0, HISS, with the search for lower states, in our DFT code (162 atoms): 127 s on one H200.", "single points in HSE06, with the search for lower states, in our DFT code (162 atoms): 40 s on one H200."]}